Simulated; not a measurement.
{"title": "A matched pair for the selective deposition of Ru: RuO₄, with tBuCOOH as the inhibitor, on TiN(100) and on SiO₂", "precursor": "RuO₄ [ruthenium tetroxide]", "inhibitor": "tBuCOOH [pivalic acid]", "co-reactant": "H₂ [hydrogen]", "series": ["Selective deposition: each precursor, after tBuCOOH [pivalic acid], on two surfaces. The first is bare TiN(100), and the second is amorphous SiO₂ with 4.1 OH per nm²", "Selective deposition: RuO₄ [ruthenium tetroxide], after each inhibitor, on two surfaces. The first is bare TiN(100), and the second is amorphous SiO₂ with 4.1 OH per nm²"], "method": "Plane-wave PAW DFT, on periodic slabs. Learned potentials quenched any glass and proposed the poses and paths, and r²SCAN+rVV10 refined the lowest, so it gives the structures, bond lengths and charges. The other functionals' energies are single points on those structures, with hybrids only where the slab has a gap. A lower pose or path may exist, and only a few sorts of first reaction were searched. On a layer those were up to three sorts at what is left of the surface, and one attack on the inhibitor.", "known_errors": "Such calculations failed our test of whether they predict a measured selectivity. A kinetic rule, which we fixed beforehand, turned their energies into a call of growth on one surface, on the other, or with no selectivity. It was right for 22 of 50 published cases (44%), where always saying “no selectivity” is right for 25. Of the 25 selective cases it got 6 and had 3 backwards, and it called 9 of the other 25 selective. Where all the functionals agreed it was right for 19 of 38. On 24 further cases it got 11, as does that same guess. This tests the slabs, the energies and that rule together, and says nothing of any one energy's accuracy. The simpler comparisons of rates that are given here weren't tested themselves, and neither they nor the methods' agreement should be read as a forecast of whether or where a film grows. Each surface is one small, ideal patch, which is taken to stay as it is. A rate is that of the most reactive site that was found, however scarce, so a face with few such sites can seem as reactive as one with many. Steps, grain boundaries, dirt, later reactions, the precursor's decomposition in the gas and the growth of nuclei are left out, so a ratio of first steps' rates isn't a film's selectivity. This method's transition states missed our check against measurements: r²SCAN+rVV10 put 18 of 19, mostly of small molecules on silicon and metals, lower against the gas than experiments do, and was off by 0.38 eV on average (76% of their mean size, or 3.7 decades in a rate at 250 °C), and rev-vdW-DF2 by 0.30 eV (59%). A second check judged r²SCAN+rVV10's mean errors by pass marks that we fixed beforehand. Its measurements are mostly of small molecules, and its desorptions mostly of weakly bound ones, near 200 K. The 55 free-energy barriers to desorption from metals were 22% off, mostly too high, which passes, but is no better than guessing one value for all (rev-vdW-DF2 was 30% off, mostly too low, and misses). Without Au and Ag r²SCAN+rVV10's error is 32%, which would miss. The 31 on bare oxides and graphite were 18% off, which passes (rev-vdW-DF2 was 29% off, and misses). The 20 prefactors of desorption were 1.5 decades off, mostly too high, which only just passes, but is no better than guessing one value for all. The 16 free-energy barriers to a first reaction on metals were 26% off, mostly too low, which misses (rev-vdW-DF2 was 26% off, mostly too low, and misses). The 14 free-energy barriers to a layer's decomposition on metals were 51% off, mostly too high, which misses, and is no better than guessing one value for all (rev-vdW-DF2 was 50% off, and misses). The worst was four times too high, in a perfect layer that left its fragments no free site, and 3 more layers gave no value. The 10 chances that a precursor reacts at a collision were 4.2 decades off, too high in 8, which misses, and is no better than guessing one value for all (rev-vdW-DF2 was 4.0 decades off, too high in 8, and misses). About half of those references are our estimates from the dose that saturates a face, whereas the calculation is for its best site. The 12 chances that H₂ or CH₄ reacts at a collision with a metal were 1.6 decades off, too high in 12, which passes (rev-vdW-DF2 was 1.0 decades off, too high in 10, and passes). The 43 full layers' densities were 27% off, which misses. On metals the outcome was right for 42 of 43 molecules that react on heating, and 18 of 27 that leave whole, which misses. Another 5 of its slowest cases hadn't ended. No rate was checked for a precursor of Mo, Ru or Hf, on a native oxide, or for any precursor on a layer. The SiO₂ slab isn't in its lowest form. The values here count from the slab as it was prepared, unless they say otherwise.", "definitions": "Energies are electronic ones, in eV, with no zero-point term. A binding energy, a top and a reaction energy count from the surface and the molecule apart, and are negative where they lie lower. A reaction's top is its highest saddle, or what stands in for one, and its products may lie higher still. Its barrier is that top above the whole molecule's bound state, as it's given. No barrier was searched between that state and the gas or a path's start, so the desorption barrier is taken as the binding's size. A reaction's values are those of the site where its path was followed, and its product may lie lower at another. A table of the fastest reaction's rates takes each method's own fastest at each temperature. But on a layer each reaction's way in from the gas was followed too, and gives the top where it's the harder step. A layer's loss counts from the intact layer, with any co-reactant apart. It's that of one of the better-held molecules, so a weaker one may go sooner, and the last ones later. A method that has no value for it is given r²SCAN+rVV10's in the fates. Those and the uptakes are a freshly dosed layer's, before any co-reactant. A star marks what is bound to the surface, and ·H a molecule or ligand that has taken up a hydrogen.", "rates": {"about": "Rates are by transition-state theory, from each named method's energies on r²SCAN+rVV10's structures, with a value for each temperature. The spread is the range of the methods' logarithms. rev-vdW-DF2 and optB88-vdW are close kin, so their agreement shows little. Gases are ideal, with their translation, rigid rotation, symmetry number and spin. Calculated vibrations are r²SCAN+rVV10's harmonic ones, of the whole molecule and of the surface's light atoms that it engages. A small imaginary one counts as real, and any under 50 cm⁻¹ is raised to that. Vibrations from the clean face are r²SCAN+rVV10's harmonic ones for the same sort of state without the inhibitor, so they leave out any entropy that crowding takes. Estimated vibrations come from a rule of ours, which turns a gas's rigid motions into soft vibrations and is fitted to calculated ones, so their prefactors are only typical ones. On 919 calculated states, most of them outside that fit, it misses the free energy's thermal part by 12% on average (about 13-fold in a rate at 280 °C), and by far more with bulky ligands, so it's shifted to match a like calculated state where there is one. Every site is taken to cover 0.2 nm², to match the calculated one, to ignore its neighbours and to trap each molecule that strikes it while it's empty. Desorption follows from that by detailed balance. “At once” marks a constant over kT/h, about 10¹³ s⁻¹, where this theory fails and no spread is given. A reaction's rate is how fast an unreacted site is converted for good, if that were its only reaction. A product can fall back until its by-product leaves, or until a further step uses it up, which is assumed to take a second. Only the time that a site spends unreacted is counted, so a rate can exceed that step's. A reaction with no barrier, whose product lies below the bound molecule, is taken straight from the gas, with no wait as that molecule, so its rate is an upper limit. A layer's group that leaves as a molecule counts as lost only once it's in the gas. An H atom that splits off an arriving molecule on a metal is assumed not to return. The rate includes the wait for a molecule, so it can't exceed the collisions, and methods that all reach that limit may still differ on the barrier. Tunnelling, other conformers and a weakly bound molecule's free gliding are left out, so the spread isn't the whole error. These are single steps on an ideal face, and not rates of growth.", "celsius": [150, 250, 350], "pressures_Pa": {"precursor": 10, "inhibitor": 100, "co-reactant": 100}}, "surfaces": {"TiN(100)": {"is": "bare TiN(100)", "work_function_eV": {"r²SCAN+rVV10": 2.79}}, "SiO₂": {"is": "amorphous SiO₂ with 4.1 OH per nm²", "note": "This is one patch of 1.5 nm² of one glass, whose sites differ from each other and from other patches'. It has strained small rings, and hollows about 5 Å deep.", "slab's_band_edges_from_the_vacuum_eV": {"r²SCAN+rVV10": {"highest_filled": -8.15, "lowest_empty": -1.93}, "HSE06-D3(BJ)": {"highest_filled": -9.09, "lowest_empty": -1.75}}}}, "precursor_on_the_clean_surfaces": {"TiN(100)": {"cell": "1.16 nm², 104 atoms before the gas, 3×3 k-points and 540 eV", "doubts": ["Some of these results are doubtful; see the notes after them."], "whole_molecule": {"held_by": "4 bonds between its O and the face's Ti and 1 bond between its Ru and the face's N", "shortest_distances_Å": {"its O to the face's Ti": 1.73, "its Ru to the face's N": 1.98}, "its_most_stretched_bond": "Ru–O, by 22%", "bader_charge_of_the_bound_molecule_e": -2.63, "binding_energy_eV": {"r²SCAN+rVV10": -8.75, "rev-vdW-DF2": -7.29, "optB88-vdW": -7.72, "spread": "1.46 eV (17%)"}, "vibrations": "calculated", "desorption": {"log10_prefactor_per_second_at_250_C": 17.5, "log10_rate_constant_per_second": {"r²SCAN+rVV10": [-85.8, -66.1, -52.7], "rev-vdW-DF2": [-68.4, -51.9, -40.8], "optB88-vdW": [-73.5, -56.1, -44.3], "spread": [17.4, 14.2, 11.9]}}}, "fastest_reaction_by_r²SCAN+rVV10_at_250_C": {"equation": "RuO₄ → RuO₂* + O* + O*, in which further bonds part too", "doubts": ["Some of these results are doubtful; see the notes after them."], "sort": "scission of its Ru–O bond", "lengths_at_its_top_Å": {"Ru–O, parting": 2.93}, "bader_charge_of_the_gas's_atoms_at_its_end_e": -3.13, "reaction_energy_eV": {"r²SCAN+rVV10": -7.85, "rev-vdW-DF2": -6.43, "optB88-vdW": -6.95, "spread": "1.42 eV (18%)"}, "vibrations": "calculated", "log10_prefactor_per_second_at_250_C": 12.9, "notes_on_the_results": {"doubts": ["By r²SCAN+rVV10 at 250 °C its product mostly falls back, so its rate rests on the assumed further step, and would be higher if that is quicker.", "One of its bonds parts where no saddle was located, so its saddle is that of another stage.", "Bonds other than its own changed too, and the energies include that."]}}, "notes_on_the_results": {"doubts": ["The bound molecule has a bond far longer than in the gas (Ru–O, by 22%), so it's only loosely called whole."]}}, "SiO₂": {"cell": "1.45 nm², 101 atoms before the gas, 1×1 k-points and 540 eV", "whole_molecule": {"held_by": "no bond or hydrogen bond, going by distances", "shortest_distances_Å": {"its Ru to the face's O": 3.24}, "bader_charge_of_the_bound_molecule_e": -0.02, "binding_energy_eV": {"r²SCAN+rVV10": -0.64, "rev-vdW-DF2": -0.49, "optB88-vdW": -0.7, "HSE06-D3(BJ)": -0.7, "ωB97M-V": -0.62, "spread": "0.21 eV (33%)"}, "vibrations": "calculated", "desorption": {"log10_prefactor_per_second_at_250_C": 15.2, "log10_rate_constant_per_second": {"r²SCAN+rVV10": [8.9, 10.1, 10.9], "rev-vdW-DF2": [10.6, 11.5, 12.1], "optB88-vdW": [8.2, 9.5, 10.4], "HSE06-D3(BJ)": [8.2, 9.6, 10.5], "ωB97M-V": [9.1, 10.3, 11.1], "spread": [2.4, 2.0, 1.7]}}}, "fastest_reaction_by_r²SCAN+rVV10_at_250_C": {"equation": "O–H* + RuO₄ → O–RuO₃(OH)*", "doubts": ["Some of these results are doubtful; see the notes after them."], "sort": "addition of the face's O–H to its oxo ligand", "lengths_at_its_top_Å": {"O–H, parting": 1.39, "H–O, forming": 1.07, "Ru–O, forming": 2.22}, "bader_charge_of_the_gas's_atoms_at_its_end_e": -0.1, "reaction_energy_eV": {"r²SCAN+rVV10": 0.51, "rev-vdW-DF2": 0.62, "optB88-vdW": 0.41, "HSE06-D3(BJ)": 0.64, "ωB97M-V": 0.67, "spread": "0.26 eV (51%)"}, "vibrations": "calculated", "log10_prefactor_per_second_at_250_C": 11.0, "notes_on_the_results": {"doubts": ["By r²SCAN+rVV10 at 250 °C its product mostly falls back, so its rate rests on the assumed further step, and would be higher if that is quicker."]}}}}, "inhibitor_on_the_clean_surfaces": {"TiN(100)": {"cell": "1.16 nm², 104 atoms before the gas, 3×3 k-points and 540 eV", "whole_molecule": {"held_by": "1 bond between its O and the face's Ti and 1 hydrogen bond between its H and the face's N", "shortest_distances_Å": {"its O to the face's Ti": 2.18, "its H to the face's N": 1.53}, "its_most_stretched_bond": "O–H, by 11%", "bader_charge_of_the_bound_molecule_e": -0.13, "binding_energy_eV": {"r²SCAN+rVV10": -1.33, "rev-vdW-DF2": -1.13, "optB88-vdW": -1.25, "spread": "0.20 eV (15%)"}, "vibrations": "calculated", "desorption": {"log10_prefactor_per_second_at_250_C": 17.8, "log10_rate_constant_per_second": {"r²SCAN+rVV10": [2.2, 5.2, 7.2], "rev-vdW-DF2": [4.7, 7.2, 8.9], "optB88-vdW": [3.2, 6.0, 7.9], "spread": [2.5, 2.0, 1.7]}}}, "fastest_reaction_by_r²SCAN+rVV10_at_250_C": {"equation": "tBuCOOH → O₂CtBu* + H*, by O–H scission, with the H going to the face's N", "doubts": ["Some of these results are doubtful; see the notes after them."], "sort": "scission of its O–H bond at the face's N", "bader_charge_of_the_gas's_atoms_at_its_end_e": -0.39, "reaction_energy_eV": {"r²SCAN+rVV10": -2.02, "rev-vdW-DF2": -1.69, "optB88-vdW": -1.86, "spread": "0.33 eV (16%)"}, "vibrations": "calculated", "notes_on_the_results": {"doubts": ["No barrier was found on the path to its product, so its rate is an upper limit."]}}}, "SiO₂": {"cell": "1.45 nm², 101 atoms before the gas, 1×1 k-points and 540 eV", "whole_molecule": {"held_by": "2 hydrogen bonds between its O and the face's H and 1 hydrogen bond between its H and the face's O", "shortest_distances_Å": {"its O to the face's H": 1.74, "its H to the face's O": 1.83}, "bader_charge_of_the_bound_molecule_e": 0.04, "binding_energy_eV": {"r²SCAN+rVV10": -1.32, "rev-vdW-DF2": -1.24, "optB88-vdW": -1.47, "HSE06-D3(BJ)": -1.36, "ωB97M-V": -1.3, "spread": "0.23 eV (17%)"}, "vibrations": "calculated", "desorption": {"log10_prefactor_per_second_at_250_C": 18.7, "log10_rate_constant_per_second": {"r²SCAN+rVV10": [4.1, 6.9, 8.8], "rev-vdW-DF2": [5.1, 7.7, 9.5], "optB88-vdW": [2.3, 5.4, 7.6], "HSE06-D3(BJ)": [3.6, 6.5, 8.5], "ωB97M-V": [4.4, 7.1, 8.9], "spread": [2.8, 2.3, 1.9]}}}, "fastest_reaction_by_r²SCAN+rVV10_at_250_C": {"equation": "OH* + tBuCOOH → O₂CtBu* + H₂O", "doubts": ["Some of these results are doubtful; see the notes after them."], "sort": "condensation of its O–H with the face's O–H group", "lengths_at_its_top_Å": {"O–H, parting": 1.03, "Si–O, parting": 1.71, "H–O, forming": 1.47, "Si–O, forming": 1.99}, "reaction_energy_with_the_by_product_in_the_gas_eV": {"r²SCAN+rVV10": -0.14, "rev-vdW-DF2": -0.07, "optB88-vdW": -0.25, "HSE06-D3(BJ)": -0.16, "ωB97M-V": -0.2, "spread": "0.18 eV (129%)"}, "the_same_with_the_product_settled_to_a_lower_form_which_the_rates_do_not_use_eV": {"r²SCAN+rVV10": -0.32, "rev-vdW-DF2": -0.26, "optB88-vdW": -0.41, "HSE06-D3(BJ)": -0.36, "ωB97M-V": -0.37, "spread": "0.15 eV (47%)"}, "desorption_barrier_of_the_by_product_eV": {"r²SCAN+rVV10": 0.33, "rev-vdW-DF2": 0.28, "optB88-vdW": 0.33, "HSE06-D3(BJ)": 0.28, "ωB97M-V": 0.3, "spread": "0.05 eV (15%)"}, "vibrations": "calculated", "log10_prefactor_per_second_at_250_C": 12.5, "notes_on_the_results": {"doubts": ["One of its bonds parts where no saddle was located, so its saddle is that of another stage."]}}, "other_reactions": [{"equation": "tBuCOOH → O₂CtBu* + H*, by O–H scission, opening one of the face's Si–O bonds", "doubts": ["Some of these results are doubtful; see the notes after them."], "r²SCAN+rVV10": {"reaction_energy_eV": -0.81}, "notes_on_the_results": {"doubts": ["At 250 °C its product mostly falls back.", "Its reaction energy is that of a lower form of the product, to which no way was calculated."]}}]}}, "inhibitor_layers": {"TiN(100)": {"form": "a layer of C₅H₉O₂ from tBuCOOH, held by O–Ti bonds (tBuCOOH → C₅H₉O₂* + ½ H₂)", "doubts": ["Some of these results are doubtful; see the notes after them."], "molecules_in_the_cell": 7, "molecules_per_nm2": 3.9, "height_Å": 5.8, "bonds_to_the_face": {"O–Ti": {"for_each_molecule": 2.0, "mean_Å": 2.08}}, "share_of_the_face_hidden_from_above": 0.96, "widest_opening_from_above_Å": 1.2, "widest_opening_with_one_missing_Å": 2.0, "energy_of_adding_the_first_eV": {"r²SCAN+rVV10": -2.63, "rev-vdW-DF2": -2.32, "optB88-vdW": -2.52, "spread": "0.31 eV (12%)"}, "loss_by_heat": {"equation": "C₅H₉O₂* → C₅H₉O* + O*", "doubts": ["An acid's layer on a metal may also decompose by C–H scission, which wasn't searched, and so may go far sooner than this.", "Some of these results are doubtful; see the notes after them."], "reaction_energy_eV": {"r²SCAN+rVV10": 1.86, "rev-vdW-DF2": 1.93, "optB88-vdW": 1.79, "spread": "0.14 eV (8%)"}, "vibrations": "calculated and estimated", "log10_rate_of_crossing_its_top_per_molecule_per_second": {"rev-vdW-DF2": [-2.7], "optB88-vdW": [-9.0, -4.7, -1.8]}, "notes_on_the_results": {"doubts": ["By r²SCAN+rVV10 at 250 °C its product mostly falls back, so its rate of crossing is an upper limit on its decomposing by this path.", "In C₅H₉O₂* → C₅H₉O* + O* nothing was followed to the gas. Its products lie where the path ended, which may be far above their lowest places. So the molecule may decompose nearly as fast as it crosses that top.", "The layer is crowded, in that its weakest molecule gains 1.5 eV less than a lone one in r²SCAN+rVV10. Any one molecule's loss can relieve that, so a fast loss may only thin the layer."]}}, "loss_by_H₂": {"equation": "C₅H₉O₂* + H₂ → tBuCOOH + H*", "doubts": ["Some of these results are doubtful; see the notes after them."], "vibrations": "calculated", "log10_rate_per_molecule_per_second": {"r²SCAN+rVV10": [-17.7, -13.5, -10.8], "rev-vdW-DF2": [-17.9, -13.8, -11.0], "optB88-vdW": [-18.5, -14.2, -11.3], "spread": [0.8, 0.7, 0.5]}, "notes_on_the_results": {"doubts": ["A stretch of its way has no located saddle, and a higher one may lie there.", "The layer is crowded, in that its weakest molecule gains 1.5 eV less than a lone one in r²SCAN+rVV10. Any one molecule's loss can relieve that, so a fast loss may only thin the layer."]}}, "notes_on_the_results": {"doubts": ["The program warned of the cell with 1 molecule (density in vacuum).", "The program warned of the cell with 2 molecules (density in vacuum).", "The program warned of the cell with 3 molecules (density in vacuum).", "The program warned of the cell with 4 molecules (density in vacuum).", "The program warned of the cell with 5 molecules (density in vacuum).", "The program warned of the cell with 6 molecules (density in vacuum).", "The program warned of the cell with 7 molecules (density in vacuum).", "The program warned of the cell with 8 molecules (density in vacuum).", "The program warned of the layer with a hole (density in vacuum)."]}}, "SiO₂": {"form": "a layer of C₅H₉O₂ from tBuCOOH, held by O–Si bonds, in place of some of the face's OH (tBuCOOH + OH* → C₅H₉O₂* + H₂O)", "molecules_in_the_cell": 4, "molecules_per_nm2": 2.8, "height_Å": 3.9, "bonds_to_the_face": {"O–Si": {"for_each_molecule": 1.0, "mean_Å": 1.65}}, "hydrogen_bonds": {"the face's O–H to its O": {"for_each_molecule": 0.2, "mean_Å": 1.72}}, "share_of_the_face_hidden_from_above": 0.78, "widest_opening_from_above_Å": 2.5, "widest_opening_with_one_missing_Å": 5.6, "face's_protons_left_in_the_cell": {"O–H": 2}, "energy_of_adding_the_first_eV": {"r²SCAN+rVV10": -0.32, "rev-vdW-DF2": -0.27, "optB88-vdW": -0.41, "HSE06-D3(BJ)": -0.35, "ωB97M-V": -0.37, "spread": "0.14 eV (44%)"}, "loss_by_heat": {"equation": "C₅H₉O₂* + H* → tBuCOOH", "doubts": ["Some of these results are doubtful; see the notes after them."], "reaction_energy_with_the_by_product_in_the_gas_eV": {"r²SCAN+rVV10": 1.79, "rev-vdW-DF2": 1.45, "optB88-vdW": 1.68, "HSE06-D3(BJ)": 1.74, "ωB97M-V": 1.8, "spread": "0.35 eV (20%)"}, "vibrations": "calculated", "log10_rate_per_molecule_per_second": {"r²SCAN+rVV10": [-2.2, 1.2, 3.2], "rev-vdW-DF2": [1.3, 3.7, 5.3], "optB88-vdW": [-0.8, 2.8, 4.9], "HSE06-D3(BJ)": [-1.8, 1.3, 3.3], "ωB97M-V": [-2.3, 1.2, 3.3], "spread": [3.6, 2.5, 2.1]}, "notes_on_the_results": {"doubts": ["The step C₅H₉O₂* + H* → tBuCOOH uses up a cell's 2 remaining acidic H, so by itself it can take at most 2 of its 4 molecules, and only thins the layer.", "The layer is crowded, in that its weakest molecule gains 0.4 eV less than a lone one in r²SCAN+rVV10. Any one molecule's loss can relieve that, so a fast loss may only thin the layer."]}}, "loss_by_H₂": {"equation": "C₅H₉O₂* + H₂ → tBuCOOH + H*", "doubts": ["Some of these results are doubtful; see the notes after them."], "vibrations": "calculated", "log10_rate_per_molecule_per_second": {"r²SCAN+rVV10": [-16.5, -12.8, -10.2], "rev-vdW-DF2": [-15.2, -11.7, -9.3], "optB88-vdW": [-16.2, -12.5, -10.0], "HSE06-D3(BJ)": [-16.3, -12.6, -10.1], "ωB97M-V": [-18.4, -14.3, -11.5], "spread": [3.2, 2.6, 2.2]}, "notes_on_the_results": {"doubts": ["The layer is crowded, in that its weakest molecule gains 0.4 eV less than a lone one in r²SCAN+rVV10. Any one molecule's loss can relieve that, so a fast loss may only thin the layer."]}}}}, "precursor_on_a_full_layer": {"TiN(100)": {"cell": "1.78 nm², with 272 atoms in the slab and its layer, 2×2 k-points and a cutoff of 540 eV", "doubts": ["Some of these results are doubtful; see the notes after them."], "whole_molecule": {"held_by": "the charge that it has traded with the surface, with no bond or hydrogen bond, going by distances", "shortest_distances_Å": {"its O to an inhibitor's H": 2.37}, "height_of_its_Ru_above_the_undisturbed_layer's_highest_heavy_atom_Å": 2.5, "bader_charge_of_the_bound_molecule_e": -0.56, "binding_energy_eV": {"r²SCAN+rVV10": -1.09, "rev-vdW-DF2": -0.89, "optB88-vdW": -1.06, "spread": "0.20 eV (18%)"}, "vibrations": "estimated", "desorption": {"log10_prefactor_per_second_at_250_C": 15.4, "log10_rate_constant_per_second": {"r²SCAN+rVV10": [3.7, 6.0, 7.5], "rev-vdW-DF2": [6.1, 7.9, 9.1], "optB88-vdW": [4.2, 6.3, 7.8], "spread": [2.4, 1.9, 1.6]}}}, "other_reactions": [{"equation": "[C₅H₈O₂]H* + RuO₄ → [C₅H₈O₂]ORuO₂(OH)*, where the inhibitor's group is in square brackets", "doubts": ["Some of these results are doubtful; see the notes after them."], "notes_on_the_results": {"doubts": ["Its saddle wasn't followed down to the reactants and the products.", "The search met a form of the layer that lies 0.20 eV below the one that it was given, and its energies count from that."]}}], "notes_on_the_results": {"doubts": ["The bound precursor is partly or wholly an ion, with no bond to the face or the layer. Such ions repel, so this binding holds only for about one to a cell, and doesn't show that they would fill the sites. No hybrid checked that transfer of charge, which semilocal functionals tend to overstate.", "The search met a form of the layer that lies 0.20 eV below the one that it was given, and its energies count from that."]}}, "SiO₂": {"note": "These take the layer as given, though r²SCAN+rVV10 doesn't show it to stay at 250 or 350 °C.", "cell": "1.45 nm², with 157 atoms in the slab and its layer, 1×1 k-points and a cutoff of 540 eV", "whole_molecule": {"held_by": "no bond or hydrogen bond, going by distances", "shortest_distances_Å": {"its Ru to an inhibitor's O": 3.32}, "height_of_its_Ru_above_the_undisturbed_layer's_highest_heavy_atom_Å": -2.0, "bader_charge_of_the_bound_molecule_e": -0.06, "binding_energy_eV": {"r²SCAN+rVV10": -0.57, "rev-vdW-DF2": -0.45, "optB88-vdW": -0.68, "HSE06-D3(BJ)": -0.59, "spread": "0.23 eV (40%)"}, "vibrations": "estimated", "desorption": {"log10_prefactor_per_second_at_250_C": 15.4, "log10_rate_constant_per_second": {"r²SCAN+rVV10": [9.9, 11.0, 11.7], "rev-vdW-DF2": [11.3, 12.1, 12.6], "optB88-vdW": [8.6, 10.0, 10.8], "HSE06-D3(BJ)": [9.7, 10.8, 11.5], "spread": [2.7, 2.1, 1.8]}}}, "fastest_reaction_by_r²SCAN+rVV10_at_250_C": {"equation": "[C₅H₈O₂]H* + RuO₄ → [C₅H₈O₂]ORuO₂(OH)*, where the inhibitor's group is in square brackets", "sort": "an attack at a C–H bond of the inhibitor's, whose carbon is bonded to C", "lengths_at_its_top_Å": {"C–H, parting": 1.43, "H–O, forming": 1.14, "C–O, forming": 2.36}, "vibrations": "calculated and estimated", "log10_prefactor_per_second_at_250_C": 12.2}, "other_reactions": [{"equation": "O–H* + RuO₄ → O–RuO₃(OH)*", "notes_on_the_results": {"doubts": ["At 250 °C its product mostly falls back."]}}]}}, "precursor_on_a_layer_with_one_molecule_missing": {"TiN(100)": {"cell": "1.78 nm², with 256 atoms in the slab and its layer, 2×2 k-points and a cutoff of 540 eV", "not_searched": ["No further reaction was searched, since in the learned potential the precursor reacts freely with the face itself.", "The products of scission of its Ru–O bond didn't keep their bonds as DFT relaxed them."], "whole_molecule": {"held_by": "bonding of its O to the face's Ti", "shortest_distances_Å": {"its O to the face's Ti": 1.78}, "height_of_its_Ru_above_the_undisturbed_layer's_highest_heavy_atom_Å": -1.5, "bader_charge_of_the_bound_molecule_e": -1.67, "binding_energy_eV": {"r²SCAN+rVV10": -4.73, "rev-vdW-DF2": -3.55, "optB88-vdW": -3.98, "spread": "1.18 eV (25%)"}, "vibrations": "estimated", "desorption": {"log10_prefactor_per_second_at_250_C": 17.8, "log10_rate_constant_per_second": {"r²SCAN+rVV10": [-38.2, -27.5, -20.2], "rev-vdW-DF2": [-24.2, -16.2, -10.8], "optB88-vdW": [-29.3, -20.3, -14.2], "spread": [14.0, 11.3, 9.4]}}}, "fastest_reaction_by_r²SCAN+rVV10_at_250_C": {"equation": "RuO₄ → its products* (Ru–O parted)", "doubts": ["Some of these results are doubtful; see the notes after them."], "sort": "the reaction of a pose as DFT relaxed it", "reaction_energy_eV": {"r²SCAN+rVV10": -8.24, "rev-vdW-DF2": -6.69, "optB88-vdW": -7.18, "spread": "1.55 eV (19%)"}, "vibrations": "estimated", "notes_on_the_results": {"doubts": ["No barrier was found on the path to its product, so its rate is an upper limit.", "That nothing hinders its way from the gas is the learned potential's finding alone."]}}}, "SiO₂": {"note": "These take the layer as given, though r²SCAN+rVV10 doesn't show it to stay at 250 or 350 °C.", "cell": "1.45 nm², with 143 atoms in the slab and its layer, 1×1 k-points and a cutoff of 540 eV", "whole_molecule": {"held_by": "no bond or hydrogen bond, going by distances", "shortest_distances_Å": {"its O to the face's Si": 3.19}, "height_of_its_Ru_above_the_undisturbed_layer's_highest_heavy_atom_Å": -2.0, "bader_charge_of_the_bound_molecule_e": -0.03, "binding_energy_eV": {"r²SCAN+rVV10": -0.56, "rev-vdW-DF2": -0.46, "optB88-vdW": -0.66, "HSE06-D3(BJ)": -0.6, "spread": "0.20 eV (36%)"}, "vibrations": "estimated", "desorption": {"log10_prefactor_per_second_at_250_C": 15.4, "log10_rate_constant_per_second": {"r²SCAN+rVV10": [10.0, 11.1, 11.7], "rev-vdW-DF2": [11.3, 12.1, 12.6], "optB88-vdW": [8.8, 10.1, 11.0], "HSE06-D3(BJ)": [9.6, 10.7, 11.5], "spread": [2.5, 2.0, 1.6]}}}, "fastest_reaction_by_r²SCAN+rVV10_at_250_C": {"equation": "[C₅H₈O₂]H* + RuO₄ → [C₅H₈O₂]ORuO₂(OH)*, where the inhibitor's group is in square brackets", "sort": "an attack at a C–H bond of the inhibitor's, whose carbon is bonded to C", "lengths_at_its_top_Å": {"C–H, parting": 1.5, "H–O, forming": 1.11, "C–O, forming": 2.45}, "reaction_energy_eV": {"r²SCAN+rVV10": -1.4, "rev-vdW-DF2": -1.06, "optB88-vdW": -1.21, "HSE06-D3(BJ)": -2.09, "spread": "1.03 eV (74%)"}, "vibrations": "calculated and estimated", "log10_prefactor_per_second_at_250_C": 12.1}, "other_reactions": [{"equation": "O–H* + RuO₄ → O–RuO₃(OH)*", "r²SCAN+rVV10": {"reaction_energy_eV": 0.53}, "notes_on_the_results": {"doubts": ["At 250 °C its product mostly falls back."]}}]}}, "comparison": {"about": "These are calculated steps on ideal slabs, and no forecast of whether or where a film grows, even where the methods agree. A rule that we built on such steps called 22 of 50 published cases of selective deposition rightly (44%), where always saying “no selectivity” gets 25. What follows comes from the same states as the rates above. The precursor's uptake is how often an empty site gains it for at least a second. Where the bound molecule stays that long, every collision is assumed to count, less any that a calculated saddle before that state turns back. Otherwise it's the collisions times the chance of its likeliest reaction that leaves its central atom there. It has a range where a product can fall back or carry that atom off, or where the whole molecule, if it ignored its neighbours, would fill most sites but leaves within a second, as the further step that uses that state up takes a second or no time. Where r²SCAN+rVV10 has a by-product leave within that second, its calculated exit is the further step, and gives no range. By our own criterion the inhibitor stays where a lone molecule takes the layer's form within 100 s at 100 Pa, and then can't return to the gas within a second. A form that loses an H to a metal, or an acidic one to a bare metallic nitride's N or a metal's adsorbed O (whose hop to the metal is assumed), stays instead unless it's over 0.2 eV uphill in free energy, with that H adsorbed or gone as H₂ at 0.1 Pa, and always where we lack the H's energy. The layer is then taken to be complete, unless heat removes one of its molecules, or takes one over the top of a scission on a metal (other than a β hydrogen's), within a second, which may only thin it, and the precursor then has no rate. Nor has it where a form that wouldn't last crosses such a top, or loses one of two fragments other than H, sooner than it returns to the gas. Otherwise, where no form stays the surface is taken to be clean, though a few molecules may still break there, and where only another form does, whose layer wasn't calculated, the precursor has no rate. A layer is full by our own cut-off on what a further molecule gains, and a missing molecule's site is as it was before the inhibitor came. Further bonds, cross-links and reactions of a molecule's leftover ligands are left out, and only a few sorts of loss were searched. A form that has given off a by-product is assumed not to return, though on a hydroxylated oxide it might, by taking a neighbouring OH's proton.", "the_inhibitor's_fate": {"TiN(100)": {"note": "These leave out a possible way of decomposing, which wasn't searched.", "r²SCAN+rVV10": ["stays", "stays", "stays"], "rev-vdW-DF2": ["stays", "stays but may not fill its layer", "stays but may not fill its layer"], "optB88-vdW": ["stays", "stays", "stays"]}, "SiO₂": {"r²SCAN+rVV10": ["stays", "is thinned by heat", "is thinned by heat"], "rev-vdW-DF2": ["is thinned by heat", "is thinned by heat", "is thinned by heat"], "optB88-vdW": ["reacts too slowly to stay", "is thinned by heat", "is thinned by heat"], "HSE06-D3(BJ)": ["reacts too slowly to stay", "is thinned by heat", "is thinned by heat"], "ωB97M-V": ["stays", "is thinned by heat", "is thinned by heat"]}}, "log10_of_the_precursor's_uptake_on_TiN(100)_over_that_on_SiO₂": {"without the inhibitor": {"r²SCAN+rVV10": ["11.3 to 23.4", "10.0 to 22.0", "9.1 to 21.1"], "rev-vdW-DF2": ["12.2 to 24.7", "10.7 to 23.1", "9.6 to 21.9"], "optB88-vdW": ["10.1 to 22.2", "9.0 to 21.1", "8.2 to 20.3"], "spread": [2.5, 2.0, 1.6]}}, "at_250_C": {"the inhibitor": "By r²SCAN+rVV10, on TiN(100) the inhibitor stays, and on SiO₂ it is thinned by heat. On TiN(100) the layer may decompose far sooner than calculated, by a scission that wasn't searched. On SiO₂ heat removes a better-held molecule of the layer in about 10^-1 s (C₅H₉O₂* + H* → tBuCOOH, +1.8 eV), but that uses up the acidic H, and so only thins it. What that leaves can differ from the calculated gap.", "without the inhibitor": "By r²SCAN+rVV10, on TiN(100) the precursor binds by 8.8 eV and stays, and is assumed to be taken up at every collision, which is an upper limit, as any barrier on its way in is left out. On TiN(100) its bound state already has a bond far longer than in the gas, and so is partly reacted. On SiO₂ the precursor is taken up by reacting (O–H* + RuO₄ → O–RuO₃(OH)*), at under 10^-10 s⁻¹, or at about 10^-6 s⁻¹ if that product, which can fall back, is used up at once. Its calculated uptake is at least tenfold faster on TiN(100) by all 3 methods."}}, "run_times": {"about": "Measured hours of all the calculations that this pair draws on, most of which other records share. A card is a GPU.", "programs": ["dft", "dft", "PET-MAD-S 1.6.0", "dft-python", "simple-dftd3 1.7"], "r²SCAN+rVV10": {"core_hours": 2403.96}, "rev-vdW-DF2": {"core_hours": 138.49}, "optB88-vdW": {"core_hours": 166.61}, "HSE06-D3(BJ)": {"core_hours": 23.11, "card_hours": 0.14}, "ωB97M-V": {"core_hours": 33.86, "card_hours": 0.19}, "searches, and other runs": {"core_hours": 1118.79, "card_hours": 0.3}}}